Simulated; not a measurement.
{"formula": "Ru(CO)6(BF4)2", "space_group": "I4/m", "property": "Mössbauer parameters", "of": {"nucleus": "99Ru"}, "method": {"name": "r²SCAN+rVV10", "program": "dft", "known_error": "In our tests its isomer shifts missed 11 measured ones by 0.06 mm/s on average, of a range of 1.9."}, "notes": ["The parameters are for atoms at rest. Velocities are for the γ ray of 89.4 keV. The coupling is eQVzz, for the excited level's tabulated quadrupole moment Q of +231 mb (Stone, IAEA, INDC(NDS)-0833, 2021).", "The isomer shift is against Ru metal, from the density at the nucleus by a straight line that is fitted to the measured shifts of 11 sites. Four of those are complex ions, which we calculated in salts of our own choice. We haven't compared this nucleus's calculated couplings with measured ones.", "The remaining notes are on the crystal's structure and ground state.", "In a crystal of molecules, the gap in r²SCAN+rVV10 was typically 35 to 45% narrower than by G₀W₀ in our tests."], "structure": {"cell": {"a": 7.291, "c": 10.818}, "sites": [["Ru", "2a", 0, 0, 0], ["B", "4d", 0, 0.5, 0.25], ["C", "4e", 0, 0, 0.1855], ["C", "8h", 0.1502, 0.2299, 0], ["O", "4e", 0, 0, 0.2892], ["O", "8h", 0.2354, 0.358, 0], ["F", "16i", 0.0851, 0.6322, 0.1755]], "relaxed_in": "r²SCAN+rVV10", "starting_structure": "a calculated one from the Materials Cloud three-dimensional crystals database, as copied in the data set Massive Atomic Diversity"}, "values": {"sites": {"Ru": {"isomer_shift_mm_per_s": -0.01, "quadrupole_coupling_mm_per_s": 0.03, "Vzz_1e21_V_per_m2": 0.43, "asymmetry": 0, "Vzz_axis": "along c (towards a neighbouring C)"}}}, "ground_state": {"method": "r²SCAN+rVV10", "program": "dft", "energy_above_hull_meV_per_atom": 47, "magnetic_order": "none"}, "notes_on_the_results": {"notes": ["By Löwdin's projections, Ru's d orbitals hold 6.99 electrons, and dxy + dx²−y² − (dxz + dyz)/2 − dz² is 0.00, with z along the axis of Vzz. These counts move charge from anions to cations, so they compare only between sites with like neighbours, and to about 0.03 electron. A positive imbalance makes Vzz more positive, but uneven p orbitals, which aren't counted, often outweigh it."]}, "run_times": {"this_property": ["r²SCAN+rVV10 single point with electric field gradients (23 atoms, 5×5×5 k-mesh): 18 s on 16 vCPUs (Intel Xeon).", "r²SCAN+rVV10 single point (23 atoms, 5×5×5 k-mesh): 19 s on 16 vCPUs (Intel Xeon).", "Together these used 9.9 vCPU-minutes."]}}